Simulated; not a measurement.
{"formula": "SrNi4SbAs2", "space_group": "P4/mmm", "property": "relaxed structure and formation energy", "method": {"name": "r²SCAN", "program": "dft", "known_error": "On compounds other than oxides and halides in our tests, it missed measured formation enthalpies by 0.06 eV per atom and volumes by 1.6% on average. Its competing phases and elements may have used any of our builds. Put on one zero, their energies agreed within 0.13 meV per atom in nine of ten, but about one magnetic run in fifty ended in another state."}, "notes": ["A learned potential took the relaxation's first steps, and DFT finished it. No distortion of lower symmetry was looked for, except any that an order of spins or orbitals brings, so the crystal may be unstable against one.", "The values with spin–orbit coupling rest on a further run, with no atom moved. All the others leave it out.", "The hull is built from a list of measured and predicted phases of these elements, in the same method. Most of those were relaxed by a learned potential and then loosely by DFT, which in a few left the potential's cell as it was.", "In our tests the cohesive energies of 22 transition metals missed by 0.4 eV per atom on average, and a compound carries its elements' errors in proportion.", "The states at the Fermi level are averaged over about 0.1 eV.", "Our list of phases has no other structure of this formula, so none was compared."], "structure": {"cell": {"a": 3.95, "c": 9.06}, "sites": [["Sr", "1a", 0, 0, 0], ["Ni", "4i", 0, 0.5, 0.3243], ["Sb", "1b", 0, 0, 0.5], ["As", "2h", 0.5, 0.5, 0.1929]], "relaxed_in": "r²SCAN", "before_relaxation": {"source": "a calculated one from the Alexandria database", "space_group": "P4/mmm", "cell": {"a": 4.007, "c": 9}, "sites": [["Sr", "1a", 0, 0, 0], ["Ni", "4i", 0, 0.5, 0.323], ["Sb", "1b", 0, 0, 0.5], ["As", "2h", 0.5, 0.5, 0.1902]]}}, "values": {"formation_energy_eV_per_atom": -0.454, "energy_above_hull_meV_per_atom": 100, "cohesive_energy_eV_per_atom": 4.04, "band_gap_eV": 0.0, "states_at_fermi_level_per_eV_per_atom": 0.7, "unenhanced_sommerfeld_coefficient_mJ_per_K2_per_mol_of_atoms": 1.64, "density_g_per_cm3": 6.98, "volume_Å3_per_atom": 17.67, "magnetic_order": "none", "formation_energy_with_spin_orbit_eV_per_atom": -0.452, "band_gap_with_spin_orbit_eV": 0.0, "states_at_fermi_level_with_spin_orbit_per_eV_per_atom": 0.7, "dimensions_of_bonding": 3, "is_polar": false, "nearest_neighbours_Å": {"Ni–As": 2.31, "Ni–Sb": 2.54, "Sr–As": 3.29}, "neighbours": {"Sr": "8 As at 3.29 Å [SrAs₈ cube]", "Ni": "2 As at 2.31 Å, 2 Sb at 2.54 Å and 4 Ni at 2.79 Å", "Sb": "8 Ni at 2.54 Å [cube]", "As": "4 Ni at 2.31 Å and 4 Sr at 3.29 Å"}, "shortest_distances_of_other_pairs_Å": {"Sr–Ni": 3.54, "Sr–Sr": 3.95, "Sb–Sb": 3.95}, "lowest_mixture_of_other_formulas": [{"formula": "SrNi5As3", "space_group": "Cmcm", "share_of_atoms": 0.75, "formation_energy_eV_per_atom": -0.551, "structure_is_from": "the Materials Project"}, {"formula": "NiSb", "space_group": "P6_3/mmc", "share_of_atoms": 0.167, "formation_energy_eV_per_atom": -0.255, "structure_is_from": "the Materials Project"}, {"formula": "SrSb", "space_group": "P-62m", "share_of_atoms": 0.083, "formation_energy_eV_per_atom": -1.17, "structure_is_by_analogy": true}], "energy_above_that_mixture_meV_per_atom": 100}, "notes_on_the_results": {"notes": ["Through its 8 As, Sr shares faces with 4 Sr, and edges with 4 Sr. That count leaves out Ni and Sb.", "The formation energy is relative to fcc Sr (ferromagnetic in r²SCAN, unlike the real metal; the moments lower that metal by about 8 meV per Sr atom), ferromagnetic fcc Ni, rhombohedral Sb and black As (not its usual form).", "No lower state came from starting with parallel or opposed spins. The first, coarse run had moments, which died in the relaxation."]}, "run_times": {"relaxation_and_ground_state": ["The learned potential PET-OMat, first guess at the structure, which DFT may not use (8 atoms): 11 s on 4 vCPUs (AMD EPYC).", "r²SCAN single point, 10 runs: from 17 s (8 atoms, 256 k-points, spin-polarised, light settings) to 80 s (16 atoms, 128 k-points, spin-polarised, light settings) on 4 vCPUs (Intel Xeon), summing to 5.2 min.", "r²SCAN single point (16 atoms, 128 k-points, spin-polarised, light settings): 6 s on 16 vCPUs (AMD EPYC).", "r²SCAN relaxation, 3 runs (8 atoms, 5 steps): from 20 s (648 k-points) to 26 s (294 k-points, spin-polarised) on 16 vCPUs (Intel Xeon), summing to 68 s.", "r²SCAN single point with band energies (8 atoms, 294 k-points, bands at 160 k-points): 25 s on 4 vCPUs (Intel Xeon).", "r²SCAN single point with density of states (8 atoms, 128 k-points, 1,024-point k-mesh for the density of states): 45 s on 4 vCPUs (Intel Xeon).", "r²SCAN+SOC single point with density of states (8 atoms, 128 k-points, 1,024-point k-mesh for the density of states): 13 s on 16 vCPUs (AMD EPYC).", "Together these used 50 vCPU-minutes."]}}